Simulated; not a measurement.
{"formula": "YOF", "space_group": "P4/nmm", "property": "quasiparticle band gap", "method": {"name": "G₀W₀ from r²SCAN, without phonons or spin–orbit coupling, but for the values that name the coupling", "program": "dft", "known_error": "In our tests on 11 crystals to which it gave over 7 eV, G₀W₀ from r²SCAN missed the measured band gap by 0.45 eV on average and by up to 0.9, and was too wide in all five oxides and too narrow in three of four fluorides."}, "notes": ["For the gap with spin–orbit coupling, each band edge is moved as the coupling moves it in r²SCAN.", "Excitons absorb light below this gap: by some tens of meV in a covalent semiconductor, by up to several tenths of an eV in an oxide, and by 1 to 4 eV where molecular ions or separate groups, such as NO₂⁻ or VO₄³⁻, hold them.", "The DFT code gives the quasiparticle levels, and our own scripts extrapolate them in plane waves and k-points and interpolate them onto a denser mesh of k-points.", "Coordinates of k are in the reciprocal axes of the conventional cell.", "The remaining notes are on the crystal's structure and ground state.", "A real form can lie above another if it is made at high pressure or temperature. DFT can also misrank two forms, as r²SCAN puts rutile above anatase, and hcp Co above bcc."], "structure": {"origin_choice": 2, "cell": {"a": 3.833, "c": 5.45}, "sites": [["Y", "2c", 0.25, 0.25, 0.2113], ["O", "2a", 0.75, 0.25, 0], ["F", "2b", 0.75, 0.25, 0.5]], "relaxed_in": "r²SCAN", "starting_structure": "a calculated one from the Materials Project"}, "values": {"band_gap_eV": 7.35, "gap_type": "indirect", "valence_top_at": "near k = (0.25, 0.25, 0.5)", "conduction_bottom_at": "Γ", "least_direct_gap_eV": 7.62, "least_direct_gap_at": "Γ", "numerical_error_eV": 0.07, "quasiparticle_weight_at_valence_top": 0.79, "quasiparticle_weight_at_conduction_bottom": 0.86, "gap_between_the_same_states_in_r²SCAN_eV": 5.59, "gap_between_the_same_states_with_bare_exchange_eV": 14.8, "band_gap_with_spin_orbit_eV": 7.35, "least_direct_gap_with_spin_orbit_eV": 7.6}, "measured": ["Measured on YOF (R-3m): band gap 7.2 eV (powder)."], "ground_state": {"method": "r²SCAN", "program": "dft", "energy_above_hull_meV_per_atom": 17, "band_gap_eV": 5.59, "magnetic_order": "none"}, "notes_on_the_results": {"notes": ["On 64 k-points, with the screening and the empty bands cut off at 100 eV, G₀W₀'s gap is an unconverged 6.73 eV. Extrapolating the mesh, from 32 and 64 points, changes that by −0.01 eV. Extrapolating the basis, by runs with harder PAW files and cutoffs of up to 400 eV on a coarser mesh, and by a remainder that is fitted to higher cutoffs in small cells, changes it by +0.63 eV. The numerical error is about ±0.07 eV, mostly from the basis.", "Spin–orbit coupling changes r²SCAN's gap by under 0.02 eV.", "The remaining notes are on the crystal's structure and ground state.", "The crystal lies 17 meV per atom above another structure of this formula, a measured one (COD 2106385) in space group R-3m."]}, "run_times": {"this_property": ["G₀W₀@r²SCAN quasiparticle energies with their ground state, 6 runs (6 atoms): from 6 s (4 k-points, 206 bands, 100 eV screening cutoff) to 33 s (4 k-points, 1,479 bands, 400 eV screening cutoff) on 4 vCPUs (AMD EPYC), summing to 88 s.", "r²SCAN single point with band energies, 2 runs (6 atoms, 108 k-points): 3 s (bands at 1 k-point) and 4 s (bands at 8 k-points) on 4 vCPUs (AMD EPYC).", "r²SCAN+SOC single point with band energies (6 atoms, 108 k-points, with a search for the band edges over many further k-points): 6 s on 16 vCPUs (AMD EPYC).", "Together these used 7.9 vCPU-minutes."]}}